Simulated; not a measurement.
{"formula": "Sc4Ir7Si6", "space_group": "Im-3m", "property": "plasma frequency and Fermi velocity", "method": {"name": "r²SCAN", "program": "The DFT code and BoltzTraP2 26.3.1", "known_error": "In our tests on 28 metals, its plasma frequencies missed the measured ones by 13% in the median and were mostly too high, most of all in the magnets Fe and FeSn, at 1.7 and 2.6 times the measured."}, "notes": ["BoltzTraP2 interpolated the bands from 47 irreducible k-points. The sums over the Fermi surface are at 300 K, without spin–orbit coupling. The plasma frequency is Drude's, unscreened. All electrons are taken to have one mean free path λ, which isn't calculated. Correlations that make electrons heavier are left out."], "values": {"plasma_frequency_eV": 2.65, "rms_fermi_velocity_1e5_m_per_s": 3.32, "resistivity_times_mean_free_path_1e-16_ohm_m2": 24.6}, "structure": {"cell": {"a": 8.023}, "sites": [["Sc", "8c", 0.25, 0.25, 0.25], ["Ir", "2a", 0, 0, 0], ["Ir", "12d", 0.25, 0, 0.5], ["Si", "12e", 0.3181, 0, 0]], "relaxed_in": "r²SCAN", "starting_structure": "a calculated one from the Materials Project"}, "ground_state": {"method": "r²SCAN", "program": "dft", "energy_above_hull_meV_per_atom": 0, "magnetic_order": "none"}, "run_times": {"this_property": ["r²SCAN single point with band energies (17 atoms, 6×6×6 k-mesh, bands at 20 k-points): 12 s on 4 vCPUs (AMD EPYC).", "r²SCAN single point with band energies, 2 runs (17 atoms, 6×6×6 k-mesh): 8 s (bands at 47 k-points) and 27 s (bands at 320 k-points) on 16 vCPUs (AMD EPYC).", "BoltzTraP2, band interpolation and Boltzmann transport, 2 runs (17 atoms, 5 bands): 2 s (20 irreducible k-points) and 2 s (47 irreducible k-points) on 4 vCPUs (AMD EPYC).", "Together these used 10 vCPU-minutes."]}}